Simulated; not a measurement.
{"formula": "FeCuP6", "space_group": "C2/m", "property": "band gap", "method": {"name": "HSE06, without phonons or spin–orbit coupling", "program": "dft", "known_error": "In our tests HSE06 closed several narrow gaps, of up to 0.3 eV, and an optical one of 0.75 eV. A zero can also be false where the real crystal has a lower symmetry."}, "notes": ["The remaining notes are on the crystal's structure and ground state.", "r²SCAN puts the magnetic metals Cr, Fe and Co too low in energy beside many of their compounds, so one that has been made can seem unstable, most of all where that element is among its competing phases."], "structure": {"cell": {"a": 11.059, "b": 7.8, "c": 7.848, "beta": 134.52}, "sites": [["Fe", "4e", 0.25, 0.25, 0], ["Cu", "4f", 0.25, 0.25, 0.5], ["P", "4i", 0.1385, 0, 0.2792], ["P", "4i", 0.154, 0, 0.0095], ["P", "8j", 0.0133, 0.3588, 0.8683], ["P", "8j", 0.1406, 0.1459, 0.6537]], "relaxed_in": "r²SCAN", "starting_structure": "a calculated one from the Alexandria database"}, "values": {"band_gap_eV": 0.0}, "ground_state": {"method": "r²SCAN", "program": "dft", "energy_above_hull_meV_per_atom": 103, "band_gap_eV": 0.0, "magnetic_order": "none"}, "run_times": {"this_property": ["HSE06 single point with band energies (16 atoms, 4×4×4 k-mesh, bands at 8 k-points): 30 s on 16 vCPUs (AMD EPYC)."]}}